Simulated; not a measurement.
{"material": "amorphous SiO₂/largely crystalline HfO₂ with an oxide layer of 75% Yb and 25% In", "family": "dipole layers between amorphous silica and largely crystalline hafnia", "design": {"dopant": "Yb", "codopant": "In", "share": 25}, "added_cations_1e14_per_cm2": {"In": 1.81, "Yb": 5.44}, "method": "Learned potentials made this structure. NEP89 quenched the two films, and PET-MAD relaxed them, and then, with every mass set to 25 u, melted the middle of the stack at 5000 K, held it at 3200 K for 4.5 ps, cooled it to 1400 K in 9 ps and then to 100 K, and relaxed it. r²SCAN in VASP at 420 eV (PAW, Γ point, dipole correction) then relaxed it for up to 12 steps, towards 0.12 eV/Å. Atoms tagged 0 stayed where the potentials put them, and those tagged 2 moved as one body. A threshold shift is the vacuum step of a blank, which is the same stack with a layer of HfO₂, less this stack's. The learned potential is poor for open 4f shells, so it melted Lu in place of Yb, and only the DFT relaxation tells the two apart. There Yb is trivalent, with its 4f electrons held in the core, so their levels are left out of the gap. Our DFT code has no PAW file of Eu, Gd or Yb with 4f in the core, so VASP calculated these cells. The undoped ones are our DFT code's.", "check_against_measurements": "This method missed its check: for six elements, differences between mean shifts were 0.32 V off, where 0.25 was allowed and predicting no change gives 0.44. That supports a large change's direction, and not its size. The other quantities are unchecked. No measured shift was compared for In. No measured shift was compared for Yb.", "limits": "There is no silicon channel, gate metal or fixed charge, and the layer was put at the interface by hand. The potentials have no explicit long-range electrostatics. PET-MAD's energies favour large dipoles more than r²SCAN's do, so it probably exaggerates differences between layers. The slab's free faces can set its gap. The melt's height is fixed by an assumed volume for each oxide, which the added thickness mostly repeats.", "note": "This is one small glass. Its step scatters from glass to glass by 0.6 to 1.2 V, depending on the layer, so only the mean of many is a prediction. A state's shares are of its weight inside VASP's PAW spheres, and another division would give other shares.", "zero_of_the_shifts": "The blank only adds HfO₂ to HfO₂, which should shift nothing, yet its vacuum step lies 0.26 ± 0.05 V from that of the stack with no layer, for an unknown cause. So the zero of these shifts is unsure by about that much, and those from the blank were mostly more negative than the measured ones. This layer's mean shift is negative from the blank and positive from the stack with no layer, so the calculation doesn't show which way it moves a threshold.", "threshold_shift_of_all_cells_V": {"mean": -0.165, "standard_error": 0.072, "cells": 125, "mean_from_the_stack_with_no_layer": 0.103}, "r2SCAN": {"vacuum_step_hafnia_less_silica_eV": -2.894, "slab_gap_eV": 1.886, "highest_filled_state_shares": {"O": 0.91, "Si": 0.0, "Hf": 0.01, "In": 0.0, "Yb": 0.08}, "lowest_empty_state_shares": {"O": 0.38, "Si": 0.03, "Hf": 0.02, "In": 0.54, "Yb": 0.02}, "threshold_shift_V": 1.069, "largest_force_left_eV_per_angstrom": 0.169, "dopants": {"In": {"effective_coordination_number": 4.87, "oxygen_bond_angstrom": 2.129, "share_of_its_oxygens_on_Si": 0.6, "share_of_its_oxygens_on_Hf": 0.7}, "Yb": {"effective_coordination_number": 4.87, "oxygen_bond_angstrom": 2.178, "share_of_its_oxygens_on_Si": 0.48, "share_of_its_oxygens_on_Hf": 0.48}}, "Si_O_Si_bridges": 39, "oxygens_on_one_Si": 18, "O_O_bonds": 0}, "structure_from_the_learned_potentials": {"cell_angstrom": [10.5, 10.5, 29.0], "elements": "O Si O O O O O O Si Si O O O Si O O O Si O O Si O O O Si Si O Si Si Si Si O O O O O O Si Si O Si O Si O O O O O Si Si O O O Si O O O Si O O Si O Si O O Si Si O O O O O Hf O O O Hf O O O O O O O O O Hf O Hf O O O O O O O Hf O O O O O Hf O Hf O O O Hf O Hf Hf Hf O O O Hf O Hf Hf O O O Hf Hf O Hf O Hf O O Hf O O O Hf O Hf Hf Hf O Hf O O O In O Yb O Yb Yb O In O O Yb O Yb O O O Yb O O", "tags": "11000011000111110101000110110001100010001001010111000100100101010110100021211122221122221212212211122111121222221212111121122122212211111212211111111111111111111111", "positions_angstrom": [[3.396, 0.555, 12.468], [0.689, 1.295, 9.339], [7.84, 9.416, 5.727], [8.157, 5.403, 7.517], [1.144, 0.239, 5.974], [3.814, 4.537, 5.715], [7.594, 8.805, 10.148], [7.036, 0.847, 9.612], [5.002, 1.686, 6.25], [2.759, 5.348, 6.677], [5.724, 2.92, 5.504], [6.906, 4.569, 18.634], [5.215, 9.654, 10.569], [8.774, 8.483, 11.163], [7.373, 5.026, 11.65], [7.268, 8.282, 16.67], [7.448, 3.324, 9.025], [8.883, 5.388, 11.316], [1.737, 1.59, 8.096], [9.135, 6.975, 11.822], [8.158, 5.497, 5.889], [0.932, 2.723, 5.776], [3.029, 6.828, 6.096], [9.209, 5.232, 9.756], [10.032, 9.827, 13.584], [9.995, 9.21, 8.78], [10.13, 8.56, 10.264], [0.125, 3.014, 11.763], [6.322, 9.556, 6.293], [4.019, 7.942, 6.711], [8.679, 4.283, 8.567], [5.258, 5.578, 10.066], [9.713, 8.109, 17.849], [1.177, 5.092, 6.576], [6.14, 9.698, 7.911], [0.122, 8.522, 5.731], [1.625, 2.917, 12.287], [4.744, 5.787, 8.573], [5.435, 4.437, 5.958], [9.903, 0.354, 8.829], [5.787, 5.561, 11.628], [5.652, 0.36, 5.633], [0.051, 3.935, 6.354], [5.712, 7.069, 12.121], [9.838, 3.474, 7.749], [5.244, 2.636, 10.347], [8.956, 8.503, 7.767], [0.976, 1.172, 17.784], [2.058, 10.407, 11.852], [6.241, 2.222, 9.189], [4.578, 7.365, 8.148], [5.369, 8.294, 5.88], [9.338, 4.465, 5.4], [2.096, 0.205, 17.034], [8.583, 6.984, 5.489], [2.973, 9.179, 6.621], [0.119, 2.59, 10.155], [1.333, 9.26, 6.578], [5.412, 1.902, 7.795], [10.156, 4.656, 12.017], [9.041, 8.372, 6.145], [2.338, 8.754, 11.808], [1.845, 1.586, 6.476], [0.836, 0.073, 12.959], [5.596, 4.886, 7.52], [2.692, 5.772, 14.881], [6.407, 9.857, 9.538], [3.397, 1.702, 6.067], [1.549, 0.423, 10.422], [3.217, 5.222, 8.26], [0.969, 8.95, 8.134], [6.674, 5.241, 5.26], [6.373, 7.772, 23.314], [4.512, 7.474, 17.678], [10.329, 6.034, 23.688], [3.43, 0.705, 17.992], [5.272, 7.898, 19.569], [3.887, 2.505, 20.113], [2.271, 9.53, 23.735], [5.076, 9.522, 23.684], [2.59, 4.275, 21.911], [10.37, 4.286, 21.724], [3.973, 9.406, 20.145], [9.028, 2.651, 20.003], [2.272, 6.024, 23.729], [7.845, 0.776, 21.923], [6.371, 0.773, 23.311], [7.517, 9.526, 23.74], [0.207, 4.458, 16.247], [10.376, 0.777, 21.727], [9.506, 2.206, 12.564], [10.322, 2.537, 23.678], [2.595, 0.775, 21.92], [9.305, 4.131, 17.798], [5.126, 7.767, 21.726], [7.848, 7.78, 21.93], [5.603, 7.439, 15.839], [1.864, 4.389, 15.009], [6.146, 2.163, 19.095], [5.119, 4.272, 21.718], [2.265, 2.529, 23.73], [1.089, 9.737, 19.742], [7.947, 9.305, 18.291], [4.304, 6.014, 19.876], [4.774, 0.664, 19.542], [10.378, 7.791, 21.735], [1.881, 6.578, 16.176], [7.842, 4.281, 21.918], [3.71, 6.024, 22.201], [7.513, 2.526, 23.729], [8.96, 6.03, 22.214], [1.122, 4.278, 23.307], [0.337, 7.934, 16.15], [5.125, 0.768, 21.723], [1.36, 4.426, 17.988], [5.075, 6.018, 23.68], [5.276, 4.07, 19.58], [1.748, 6.834, 19.107], [0.237, 7.978, 19.692], [7.803, 2.65, 18.033], [5.07, 2.525, 23.676], [5.063, 8.576, 14.424], [5.049, 4.557, 12.65], [1.128, 7.78, 23.318], [1.122, 0.779, 23.312], [3.965, 4.158, 18.043], [3.711, 9.525, 22.206], [7.518, 6.023, 23.738], [8.955, 2.53, 22.204], [6.731, 5.769, 15.823], [10.327, 9.538, 23.698], [3.706, 2.526, 22.2], [9.064, 9.479, 20.071], [7.26, 2.757, 16.181], [9.581, 6.053, 19.997], [10.391, 0.805, 19.552], [1.043, 2.549, 19.946], [6.368, 4.274, 23.306], [3.079, 6.02, 17.964], [8.964, 9.53, 22.218], [2.596, 7.778, 21.922], [10.351, 4.196, 19.608], [6.116, 9.831, 18.878], [9.741, 6.187, 16.019], [6.586, 2.409, 13.536], [2.484, 2.648, 18.463], [2.296, 0.704, 15.571], [8.002, 6.142, 17.52], [2.514, 6.515, 13.48], [5.722, 3.907, 14.833], [4.828, 2.367, 12.361], [8.704, 0.741, 18.14], [0.972, 7.318, 12.447], [4.155, 5.752, 15.547], [8.936, 9.46, 12.424], [8.479, 1.952, 14.365], [9.332, 10.495, 14.819], [2.017, 2.276, 14.246], [0.16, 8.342, 14.105], [1.641, 9.152, 17.015], [3.998, 2.831, 14.393], [4.574, 8.753, 12.357], [10.219, 2.91, 15.266], [7.142, 7.471, 19.141]]}, "structure_after_r2SCAN": {"cell_angstrom": [10.5, 10.5, 29.0], "elements": "O Si O O O O O O Si Si O O O Si O O O Si O O Si O O O Si Si O Si Si Si Si O O O O O O Si Si O Si O Si O O O O O Si Si O O O Si O O O Si O O Si O Si O O Si Si O O O O O Hf O O O Hf O O O O O O O O O Hf O Hf O O O O O O O Hf O O O O O Hf O Hf O O O Hf O Hf Hf Hf O O O Hf O Hf Hf O O O Hf Hf O Hf O Hf O O Hf O O O Hf O Hf Hf Hf O Hf O O O In O Yb O Yb Yb O In O O Yb O Yb O O O Yb O O", "tags": "11000011000111110101000110110001100010001001010111000100100101010110100021211122221122221212212211122111121222221212111121122122212211111212211111111111111111111111", "positions_angstrom": [[3.285, 0.452, 12.411], [0.66, 1.31, 9.313], [7.84, 9.416, 5.727], [8.157, 5.403, 7.517], [1.144, 0.239, 5.974], [3.814, 4.537, 5.715], [7.465, 8.729, 10.099], [6.988, 0.835, 9.65], [5.002, 1.686, 6.25], [2.759, 5.348, 6.677], [5.724, 2.92, 5.504], [6.328, 4.595, 18.501], [5.095, 9.66, 10.489], [8.633, 8.462, 11.122], [7.287, 5.067, 11.707], [6.697, 8.368, 16.52], [7.448, 3.324, 9.025], [8.797, 5.346, 11.331], [1.737, 1.59, 8.096], [9.086, 6.954, 11.78], [8.158, 5.497, 5.889], [0.932, 2.723, 5.776], [3.029, 6.828, 6.096], [9.159, 5.235, 9.778], [9.809, 9.856, 13.512], [9.995, 9.21, 8.78], [10.038, 8.58, 10.28], [-0.056, 2.911, 11.743], [6.322, 9.556, 6.293], [4.019, 7.942, 6.711], [8.679, 4.283, 8.567], [5.238, 5.599, 10.07], [9.106, 8.146, 17.709], [1.177, 5.092, 6.576], [6.14, 9.698, 7.911], [0.122, 8.522, 5.731], [1.46, 2.777, 12.253], [4.744, 5.787, 8.573], [5.435, 4.437, 5.958], [9.903, 0.354, 8.829], [5.711, 5.611, 11.642], [5.652, 0.36, 5.633], [0.051, 3.935, 6.354], [5.658, 7.13, 12.12], [9.838, 3.474, 7.749], [5.206, 2.659, 10.323], [8.956, 8.503, 7.767], [0.404, 1.182, 17.608], [1.907, 10.377, 11.828], [6.23, 2.224, 9.191], [4.578, 7.365, 8.148], [5.369, 8.294, 5.88], [9.338, 4.465, 5.4], [1.545, 0.195, 16.907], [8.583, 6.984, 5.489], [2.973, 9.179, 6.621], [0.007, 2.568, 10.13], [1.333, 9.26, 6.578], [5.412, 1.902, 7.795], [9.991, 4.53, 12.044], [9.041, 8.372, 6.145], [2.164, 8.72, 11.758], [1.845, 1.586, 6.476], [0.639, 0.035, 12.875], [5.596, 4.886, 7.52], [2.194, 5.734, 14.824], [6.335, 9.854, 9.522], [3.397, 1.702, 6.067], [1.501, 0.426, 10.387], [3.217, 5.222, 8.26], [0.969, 8.95, 8.134], [6.674, 5.241, 5.26], [5.758, 7.804, 23.122], [3.931, 7.532, 17.543], [9.714, 6.066, 23.496], [2.852, 0.718, 17.87], [4.683, 7.956, 19.396], [3.287, 2.542, 19.95], [1.656, 9.562, 23.543], [4.461, 9.553, 23.492], [1.975, 4.306, 21.719], [9.755, 4.318, 21.532], [3.378, 9.449, 19.977], [8.425, 2.69, 19.84], [1.657, 6.056, 23.537], [7.23, 0.808, 21.732], [5.756, 0.805, 23.119], [6.902, 9.558, 23.549], [-0.35, 4.505, 16.144], [9.761, 0.809, 21.536], [9.331, 2.077, 12.542], [9.707, 2.569, 23.486], [1.98, 0.807, 21.728], [8.737, 4.172, 17.661], [4.511, 7.799, 21.534], [7.233, 7.812, 21.738], [5.076, 7.445, 15.743], [1.439, 4.328, 15.126], [5.531, 2.209, 18.898], [4.504, 4.304, 21.526], [1.65, 2.561, 23.538], [0.473, 9.769, 19.585], [7.352, 9.345, 18.132], [3.692, 6.05, 19.703], [4.196, 0.698, 19.38], [9.763, 7.823, 21.543], [1.339, 6.629, 16.016], [7.227, 4.313, 21.726], [3.095, 6.056, 22.009], [6.898, 2.558, 23.538], [8.345, 6.062, 22.022], [0.507, 4.31, 23.116], [-0.212, 7.961, 16.016], [4.51, 0.8, 21.531], [0.775, 4.486, 17.901], [4.46, 6.049, 23.488], [4.675, 4.1, 19.391], [1.134, 6.898, 18.892], [-0.366, 8.012, 19.51], [7.231, 2.687, 17.912], [4.456, 2.557, 23.485], [4.552, 8.56, 14.331], [4.9, 4.612, 12.614], [0.513, 7.812, 23.126], [0.507, 0.81, 23.12], [3.376, 4.195, 17.875], [3.096, 9.557, 22.014], [6.903, 6.055, 23.547], [8.34, 2.562, 22.012], [6.235, 5.797, 15.77], [9.712, 9.57, 23.507], [3.091, 2.558, 22.008], [8.461, 9.514, 19.913], [6.827, 2.772, 16.043], [8.965, 6.076, 19.809], [9.795, 0.824, 19.371], [0.423, 2.558, 19.773], [5.753, 4.306, 23.114], [2.519, 6.069, 17.805], [8.349, 9.562, 22.026], [1.981, 7.809, 21.731], [9.767, 4.228, 19.446], [5.536, 9.866, 18.765], [9.204, 6.232, 15.893], [6.231, 2.388, 13.445], [1.889, 2.676, 18.3], [1.853, 0.66, 15.448], [7.495, 6.183, 17.446], [2.027, 6.249, 13.335], [5.37, 3.932, 14.727], [4.492, 2.398, 12.246], [8.114, 0.778, 18.001], [0.733, 7.347, 12.293], [3.64, 5.8, 15.515], [8.704, 9.471, 12.364], [8.109, 1.9, 14.254], [9.083, 10.489, 14.767], [1.679, 2.33, 14.261], [-0.126, 8.351, 14.02], [1.068, 9.155, 16.92], [3.627, 2.917, 14.283], [4.37, 8.764, 12.237], [9.726, 2.948, 15.189], [6.543, 7.515, 18.975]]}, "run_times": ["melt and quench of 2 cells with the learned potential PET-MAD, 64 runs (164 atoms): 4,088 to 6,541 s each on 4 vCPUs (AMD EPYC).", "r²SCAN relaxation in VASP, 127 runs (164 atoms): 902 to 9,894 s each on 16 vCPUs (AMD EPYC, Intel Xeon).", "HSE06 single point in VASP, 4 runs (164 atoms): 1,234 to 2,274 s each on 16 vCPUs (AMD EPYC).", "r²SCAN relaxation in VASP, with no result as it passed its time limit: 24,004 s on 16 vCPUs (AMD EPYC)."]}